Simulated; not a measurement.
{"fragment": "AlH(CH3)2", "formula": "AlC2H7", "covered_by": "CH3*, 8 in the cell, or 7.8 a nm²", "face": "IrAl(110)", "about": "Part of a network of reactions for the thermal atomic layer deposition of IrAl on itself. The slab was cut from the crystal at rev-vdW-DF2's lattice (a = 3.006 Å), and is 6.5 Å thick, with its lowest 50% of atoms held and Al and Ir outermost. In rev-vdW-DF2 it had the lowest surface energy, by only 1 to 3%, of 8 endings of 5 low-index faces that aren't polar, each in its smallest cell, at chemical potentials midway between those of the film's equilibria with its two neighbouring solids. In rev-vdW-DF2's tests of this slab with Cl, CO and an adatom, a finer k-mesh than the energies' moved an energy of adsorption by up to 0.04 eV (2.2%), a wider cell (where the site was the same) by 0.02 eV (1.0%), and more held layers by 0.08 eV (4.1%), where the percentages are of those energies' mean size.", "method": "Plane-wave PAW DFT in our DFT code. rev-vdW-DF2 made the structures and vibrations, from starts that learned potentials proposed, and r²SCAN+rVV10, optB88-vdW and RPBE are single points on those structures. optB88-vdW is close kin to rev-vdW-DF2, so their agreement shows little. RPBE has no dispersion, so it binds large fragments too weakly, to the slab and to each other. A star marks what is adsorbed. Energies are electronic, with no zero-point energy unless they say so. PET-MAD ran with D3 dispersion. The slab is Al32Ir32, with its lowest 32 atoms held, in a cell of 1.02 nm² by 25 Å, with a dipole correction. Its k-mesh is 2×2 shifted for structures and 3×3 for energies, which are extrapolated from a Gaussian smearing of 0.2 eV. Each energy had a search for lower electronic states. rev-vdW-DF2's also tested for a magnet, and the other methods have spin only where it found one. In a bond or a structure the slab's atoms are marked (s) and the layer's (l), and z is from the slab's highest atom under the layer alone. Atoms count as bonded within 1.22 times the sum of their covalent radii plus 0.1 Å, and hollows of different stacking aren't told apart. Wavenumbers are with the slab held still, so by the reduced mass the stretch of a bond to one of its atoms is too low, by up to about half where that atom is much the lighter. The layer is held still too, so the stretch of a heavy atom's bond to one of its light atoms can be several times too low. The layer's copies are spectators, and whatever the equation names is added to them. Every structure has that same count, which stay whole on the slab but are arranged anew, and its energy is taken against the layer alone, as its own search arranged it, which needn't be the lowest way. What is added can squeeze the spectators into the rest of a small cell, which can cost more than on a wide face at this coverage. Only a metal atom that is added, bare or in a complex, may bond to spectators, and not if one of its ligands is their like. Any other bond to one counts as another species, and so as another step. Whether such a layer would form, or last at a process's temperature, isn't tested here.", "the_layer_alone_in_rev-vdW-DF2": {"copies_by_their_bonds": {"C to 1 Ir": 8}}, "known_errors": ["Against 9 binding energies of H, O and small molecules on Ru, Rh and Ir, derived from measurements, the mean absolute error was 0.33 eV (29% of the mean size) in rev-vdW-DF2, 0.49 (43%) in r²SCAN+rVV10, 0.33 (29%) in optB88-vdW and 0.29 (25%) in RPBE. In rev-vdW-DF2, all of them were too strong. RPBE's error is mostly that of NH₃ and two alkanes, which it binds too weakly or not at all. In rev-vdW-DF2, 7 differences between them of over 0.2 eV (0.61 on average) were 25% off, and 100% had the right sign. So rev-vdW-DF2 missed our pass mark (0.2 eV and 25%, with differences under 50% off and 85% right in sign). Trends between faces are barely tested. No measured case had a halogen, a precursor or a large ligand, or was on Mo or a compound.", "In all 26 whole reactions that were checked against tabulated enthalpies (of metal halides, carbonyls and RuO₄), all four methods put the way from the gaseous precursor to the film too far uphill, by a mean 1.6 to 1.9 eV a molecule (47% to 57% of the mean size). Their spread doesn't show this error, and how it's shared among the steps is unknown.", "That check is of clean faces. Among spectators only two values were checked, water's binding among O on Ru and CO's barrier to burning among O on Rh (with 0.44 of a layer, against the measured 0.5), and the mean absolute error was 0.18 eV (20% of the mean size) in rev-vdW-DF2, 0.33 (37%) in r²SCAN+rVV10, 0.18 (21%) in optB88-vdW and 0.27 (30%) in RPBE. These are too few for a pass.", "A lower arrangement may exist. A fragment that is no step's reactant has seldom had such a start.", "Of 161 random states and tops on covered faces, a search twice as long from another seed found one lower by over 0.1 eV for 29 (18%), by 1.12 eV at most, and only a higher one for 25. It found one for 1 of the 2 that had none.", "In 14 random cases with no spin in the narrower cells, VASP's r²SCAN+rVV10 gave the saddles' heights over their two ends within 0.008 eV of this program's on average (1.0% of their mean size), and 0.04 eV at worst."], "search": "The learned potential PET-MAD relaxed 56 starts, and then 32 changes to the lowest. The starts brought the free molecule down onto the layer or into a hole in it, or took its poses from the clean face, so a lower form may lie behind a barrier. One more had DFT's state on the clean face, held while the spectators settled. Some were set aside, as it bonded to a spectator (9 starts); it broke up (1 start). Another learned potential relaxed the lowest again. DFT relaxed 6 of the proposed structures.", "reaction": "AlH(CH3)2(g) → AlH(CH3)2*", "its_energy_eV": {"covered": {"rev-vdW-DF2": -0.53, "r²SCAN+rVV10": -0.69, "optB88-vdW": -0.6, "RPBE": 0.18, "range": "0.87 eV, 174% of their mean size (0.16 eV without RPBE)", "signs": "differ, but only by RPBE's"}, "clean": {"rev-vdW-DF2": -2.85, "r²SCAN+rVV10": -3.22, "optB88-vdW": -2.78, "RPBE": -2.13}}, "rise_from_the_clean_face_eV": {"rev-vdW-DF2": 2.33, "r²SCAN+rVV10": 2.54, "optB88-vdW": 2.18, "RPBE": 2.31, "range": "0.36 eV, 15% of their mean size (0.36 eV without RPBE)", "signs": "agree"}, "in_rev-vdW-DF2": {"bonded": "it lies clear of the slab", "bonded_on_the_clean_face": "Al to 2 Al and 2 Ir; H to 1 Ir", "bonds_to_the_slab_Å": "none, and the nearest contact is 4.37 Å", "own_bonds_Å": {"Al1–C2": 1.97, "Al1–C6": 1.97, "Al1–H10": 1.61}, "bader_charge_e": 0.01, "bader_charges_e": {"Al1": 2.24, "C2": -0.71, "C6": -0.71}, "work_function_eV": {"the_layer_alone": 4.68, "with_it": 4.94}, "wavenumbers_cm-1": "31 35 54 90 115 121 131 156 173 481 518 558 565 645 697 717 747 1180 1184 1399 1401 1406 1411 1769 2919 2921 2979 2982 3000 3001", "to_the_nearest_spectators_Å": ["H9–H(l) 2.69", "Al1–C(l) 2.70", "H10–H(l) 2.79"], "structure_Å": "Al1 0.00 0.00 4.70; C2 1.36 -1.33 5.20; H3 1.32 -1.53 6.28; H4 1.23 -2.30 4.69; H5 2.38 -0.98 4.99; C6 0.25 1.89 5.19; H7 0.06 2.03 6.26; H8 -0.42 2.57 4.65; H9 1.29 2.23 5.01; H10 -1.48 -0.51 4.31; H(l) 2.40 2.86 2.64; C(l) 0.84 0.27 2.15; H(l) -3.66 -0.15 2.61"}, "notes": ["AlH(CH3)2* is bound differently on the clean face (Al to 2 Al and 2 Ir; H to 1 Ir), so the two faces' values are of unlike states."], "doubts": ["Some of these results are doubtful; see the notes after them."], "notes_on_the_results": {"doubts": ["In rev-vdW-DF2 1 of 6 starts of AlH(CH3)2* didn't stay as they were. The lowest of those became Al(CH3)2* + H*, 0.19 eV above the given state, which may be short-lived.", "AlH(CH3)2* on the clean face is 0.72 eV higher in rev-vdW-DF2 in the lowest pose found with no bond past the usual limit.", "On PET-MAD 61 of 112 starts of AlH(CH3)2* on the clean face broke up, so it may split as it lands. Its state is only the lowest that stayed whole."]}, "run_times": ["a search for a fragment's layers with the learned potential PET-MAD (120 atoms): 3,620 s on 16 vCPUs (AMD EPYC).", "anneals by molecular dynamics, and relaxations with a learned potential, and not DFT (96 atoms): 105 s on one shared H100.", "relaxations with a learned potential, and not DFT, 2 runs (96 to 106 atoms): 1 to 3 s each on one shared H100.", "rev-vdW-DF2 relaxation of a slab in our DFT code, 10 runs (96 to 106 atoms): 58 to 158 s each on 16 vCPUs (AMD EPYC, Intel Xeon).", "rev-vdW-DF2 single point on a slab in our DFT code, with a search for lower electronic states, 5 runs (96 to 106 atoms): 22 to 491 s each on 16 vCPUs (AMD EPYC, Intel Xeon).", "a search for a fragment's poses with the learned potential PET-MAD (74 atoms): 542 s on 16 vCPUs (AMD EPYC).", "a search for a fragment's poses among spectators with the learned potential PET-MAD (106 atoms): 682 s on 16 vCPUs (Intel Xeon).", "a search for spectators' places around a held fragment with the learned potential PET-MAD (106 atoms): 209 s on 16 vCPUs (AMD EPYC).", "r²SCAN+rVV10 single point on a slab in our DFT code, with a search for lower electronic states, 3 runs (96 to 106 atoms): 109 to 295 s each on 16 vCPUs (AMD EPYC, Intel Xeon).", "optB88-vdW single point on a slab in our DFT code, with a search for lower electronic states, 3 runs (96 to 106 atoms): 42 to 125 s each on 16 vCPUs (AMD EPYC, Intel Xeon).", "RPBE single point on a slab in our DFT code, with a search for lower electronic states, 3 runs (96 to 106 atoms): 28 to 51 s each on 16 vCPUs (AMD EPYC, Intel Xeon).", "rev-vdW-DF2 force constants of an adsorbate by finite differences in our DFT code, 2 runs (106 atoms): 563 to 633 s each on 16 vCPUs (Intel Xeon).", "rev-vdW-DF2 relaxation with a molecule's height held in our DFT code, with the learned potential PET-MAD choosing the steps (106 atoms): 165 s on 16 vCPUs (AMD EPYC)."]}